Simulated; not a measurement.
{"formula": "C20H18I2N2O6Pd", "space_group": "P-1", "property": "refractive index and optical absorption", "method": {"name": "r²SCAN+rVV10 by independent particles, moved to HSE06's gap, without excitons, local fields, phonons or spin–orbit coupling", "program": "dft", "known_error": "In our tests on three crystals of molecules or rare-gas atoms the refractive index was 6 to 9% too high, partly because their relaxed cells are denser than the measured ones."}, "notes": ["If p, d or f levels of I form a band edge, spin–orbit coupling mixes them, which can brighten a weak or forbidden transition, though not one that parity forbids, and can shrink the spread between polarisations.", "If this gap lies between the filled and the empty d levels of Pd, excitations within that shell can absorb light far below it.", "The onsets rest on HSE06's gap, which is too narrow in such crystals, and leave out excitons, which lower a real edge and so take back much of that error, or reverse it. In our two tests, that gap lay 0.3 and 0.4 eV above the measured edge of absorption.", "Coordinates of k are in the reciprocal axes of the conventional cell.", "The remaining notes are on the crystal's structure and ground state.", "In a crystal of molecules, the gap in r²SCAN+rVV10 was typically 35 to 45% narrower than by G₀W₀ in our tests.", "With spin–orbit coupling a gap in r²SCAN+rVV10 is usually too narrow, so it needn't be nearer the real one than the gap without."], "caution": "Some of these results are doubtful; see the notes after them.", "values": {"refractive_index_at_long_wavelengths": 1.86, "electronic_permittivity": 3.45, "refractive_index_at_589_nm": 1.94, "refractive_index_at_589_nm_by_polarisation": {"at 45° from a": 1.59, "at 37° from b": 2.03, "at 32° from c": 2.14}, "birefringence_at_long_wavelengths": 0.469, "birefringence_at_589_nm": 0.554, "abbe_number": 14, "onset_of_direct_absorption_at_1_per_μm_eV": 3.24, "onset_above_band_gap_eV": 0.31, "onset_of_direct_absorption_at_10_per_μm_eV": 3.98, "direct_absorption_at_589_nm_per_μm": 0, "efficiency_of_an_ideal_solar_cell_0.5_μm_thick_by_direct_absorption_percent": 1.7}, "structure": {"cell": {"a": 4.9, "b": 9.584, "c": 13.37, "alpha": 68.46, "beta": 77.71, "gamma": 80.51}, "sites": [["N", "2i", 0.3212, 0.1028, 0.1335], ["H", "2i", 0.1246, 0.4511, 0.5753], ["H", "2i", 0.1653, 0.578, 0.8234], ["H", "2i", 0.2056, 0.3875, 0.3708], ["H", "2i", 0.2592, 0.6635, 0.414], ["H", "2i", 0.2992, 0.9984, 0.5636], ["H", "2i", 0.2808, 0.2687, 0.5781], ["H", "2i", 0.4448, 0.6459, 0.9314], ["H", "2i", 0.4075, 0.9361, 0.3303], ["H", "2i", 0.5149, 0.6257, 0.3074], ["Pd", "1a", 0, 0, 0], ["C", "2i", 0.0539, 0.7481, 0.6196], ["C", "2i", 0.2183, 0.7847, 0.6867], ["C", "2i", 0.2006, 0.0659, 0.0828], ["C", "2i", 0.2566, 0.6846, 0.7904], ["C", "2i", 0.3369, 0.9218, 0.6432], ["C", "2i", 0.3189, 0.3866, 0.5529], ["C", "2i", 0.4129, 0.7209, 0.8507], ["C", "2i", 0.4513, 0.5945, 0.3955], ["C", "2i", 0.4937, 0.9596, 0.7025], ["C", "2i", 0.4715, 0.1413, 0.1937], ["O", "2i", 0.0541, 0.8179, 0.5229], ["O", "2i", 0.0939, 0.3687, 0.3234], ["O", "2i", 0.3969, 0.4387, 0.4364], ["I", "2i", 0.0577, 0.7255, 0.1392]], "relaxed_in": "r²SCAN+rVV10", "starting_structure": "a measured one from the Crystallography Open Database"}, "ground_state": {"method": "r²SCAN+rVV10", "program": "dft", "energy_above_hull_meV_per_atom": 264, "magnetic_order": "none"}, "notes_on_the_results": {"notes": ["Every transition is moved up by 0.83 eV, which makes the least direct gap 3.19 eV, as in HSE06. The band gap in HSE06 is 2.93 eV, and without phonons nothing is absorbed between the two.", "The transition across r²SCAN+rVV10's least direct gap, at a point near k = (−0.01, 0.24, 0.35), is forbidden or nearly so: its Kane energy 2|p|²/m is under 0.01 eV. The first transition at that point whose mean Kane energy is 1 eV or more lies 1.30 eV higher.", "Some polarisation reaches 1 per μm at 3.22 eV, and at 4.13 eV all of them do, a spread of 0.91 eV. The first polarisation lies at 42° from b and the last at 40° from b, 53° apart. In between, the strongest absorption falls back to 0.54 per μm, at 3.63 eV.", "Up to 10 eV, the mean ε₂, smoothed by 0.1 eV, has peaks of 0.33 at 3.4 eV, 7.1 at 4.5 eV, 2.2 at 6.2 eV and 2.5 at 7.5 eV.", "Sunlight (AM1.5G) offers 2.3 mA/cm² above the band gap of 2.93 eV, of which a film 500 nm thick on a mirror, with no reflection at its front, absorbs 0.7 by direct transitions. With only the radiative loss of a perfect absorber with that gap, a film's efficiency would be 1.7%.", "Spin–orbit coupling, which is left out, narrows the least direct gap by 0.17 eV, and may move the onsets by as much.", "The remaining notes are on the crystal's structure and ground state.", "Its volume ends 8% smaller than in the measured structure from which it began. The calculation leaves out thermal and zero-point expansion."]}, "run_times": {"this_property": ["HSE06 single point with band energies (49 atoms, 24 k-points, bands at 6 k-points): 90 s on 32 vCPUs (Intel Xeon).", "r²SCAN+rVV10 single point with independent-particle optics (49 atoms, 36 k-points, 18-point k-mesh for the optics, 233 bands, k·p interpolation between the k-points): 60 s on 16 vCPUs (Intel Xeon).", "r²SCAN+rVV10 single point with independent-particle optics (49 atoms, 36 k-points, 1 k-point for the optics, 71 empty bands): 22 s on 16 vCPUs (AMD EPYC).", "Together these used 70 vCPU-minutes."]}}